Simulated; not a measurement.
{"formula": "SrBe3O4", "space_group": "P-62c", "property": "lattice thermal conductivity", "of": {"temperature_K": 600}, "method": {"name": "the phonons' Boltzmann equation with three-phonon, four-phonon and isotope scattering, and wave-like tunnelling between branches, on forces from r²SCAN", "program": "The DFT code, phono3py 4.13 and FourPhonon 1.3, with our own scripts for the force constants", "known_error": "In our test of r²SCAN near 300 K on 44 crystals that are bonded in three dimensions, it lay typically 13% above single crystals' measured values and 50% above polycrystals', and one in ten was off by a factor of 2."}, "notes": ["The conductivity is a mean over directions, for the perfect lattice as it is at 0 K, whether or not that survives to this temperature.", "The force constants were fitted to the forces in 84 randomly displaced supercells, with Born charges found by perturbation theory with r²SCAN.", "The strongest bonds set the cubic forces' share, which says little of a loosely held atom.", "The carriers' medians are weighted by the heat that each mode carries, and that of the free path needn't be the product of the other two. These medians follow whichever modes still carry the heat, so more scattering can raise them.", "Branches are counted from the lowest at each wavevector.", "The phonons' mesh has 405 wavevectors, and a listed mode's share of the heat is that of all its equivalent wavevectors together. The modes nearest Γ also stand for the longer waves that the mesh misses, so their shares, and those of the lowest frequencies, depend on the mesh.", "Tunnelling between branches is in the conductivity, and is left out of the shares of the heat and of the medians.", "An element's sites are numbered in the order in which the structure lists them.", "Wavevectors q are in the reciprocal axes of the conventional cell.", "The remaining notes are on the crystal's structure and ground state.", "The gap in r²SCAN is typically 20 to 30% too narrow, by our tests."], "structure": {"cell": {"a": 4.587, "c": 8.917}, "sites": [["Sr", "2c", "1/3", "2/3", 0.25], ["Be", "2a", 0, 0, 0], ["Be", "4f", "1/3", "2/3", 0.5711], ["O", "2d", "2/3", "1/3", 0.25], ["O", "6g", 0.3344, 0, 0]], "relaxed_in": "r²SCAN", "starting_structure": "a measured one from the Crystallography Open Database"}, "values": {"conductivity_W_per_m_K": 5.4, "conductivity_by_axis_W_per_m_K": {"a": 5.7, "b": 5.7, "c": 4.8}, "isotopically_pure_conductivity_W_per_m_K": 5.4, "conductivity_in_100_nm_grains_W_per_m_K": 5.0, "conductivity_by_axis_within_one_100_nm_grain_W_per_m_K": {"a": 5.2, "b": 5.2, "c": 4.4}, "frequency_below_which_heat_is_carried_in_100_nm_grains_cm-1": {"50%": 336, "90%": 637}, "percent_of_heat_by_the_lowest_three_branches_in_100_nm_grains": 25, "lattice_thermal_diffusivity_mm2_per_s": 1.5, "isochoric_heat_capacity_MJ_per_m3_K": 3.49, "heat_carriers": {"median_free_path_nm": 4.0, "median_speed_km_per_s": 3.8, "median_lifetime_ps": 1.0, "percent_of_heat_capacity_that_carries_half_the_heat": 4.8}, "frequency_below_which_heat_is_carried_cm-1": {"50%": 265, "90%": 623}, "percent_of_heat_by_frequency_cm-1": {"0 to 100": 29, "100 to 200": 13, "200 to 300": 10, "300 to 400": 7, "400 to 500": 14, "500 to 600": 17, "600 to 700": 6, "700 to 800": 2, "over 800": 3}, "percent_of_heat_by_branch": {"1": 11, "2": 10, "3": 9, "4": 1, "5": 4, "6": 0, "7 to 48": 65}, "modes_that_carry_the_most_heat": [{"branch": 3, "at": "q = (1/9, 0, 1/5)", "equivalent_wavevectors": 12, "frequency_cm-1": 89, "speed_km_per_s": 5.9, "lifetime_ps": 4.3, "percent_of_heat": 3.8}, {"branch": 2, "at": "q = (1/9, 0, 0)", "equivalent_wavevectors": 6, "frequency_cm-1": 47, "speed_km_per_s": 4.5, "lifetime_ps": 11, "percent_of_heat": 3.6}, {"branch": 1, "at": "q = (1/9, 0, 1/5)", "equivalent_wavevectors": 12, "frequency_cm-1": 55, "speed_km_per_s": 4.3, "lifetime_ps": 7.4, "percent_of_heat": 3.5}, {"branch": 3, "at": "q = (0, 0, 1/5)", "equivalent_wavevectors": 2, "frequency_cm-1": 67, "speed_km_per_s": 8.7, "lifetime_ps": 8.0, "percent_of_heat": 2.6}, {"branch": 1, "at": "q = (1/9, 0, 0)", "equivalent_wavevectors": 6, "frequency_cm-1": 36, "speed_km_per_s": 3.8, "lifetime_ps": 11, "percent_of_heat": 2.5}, {"branch": 3, "at": "q = (1/9, 0, 0)", "equivalent_wavevectors": 6, "frequency_cm-1": 76, "speed_km_per_s": 5.9, "lifetime_ps": 3.5, "percent_of_heat": 1.9}, {"branch": 2, "at": "q = (1/9, 0, 1/5)", "equivalent_wavevectors": 12, "frequency_cm-1": 62, "speed_km_per_s": 4.5, "lifetime_ps": 3.4, "percent_of_heat": 1.8}, {"branch": 5, "at": "q = (1/9, 0, 2/5)", "equivalent_wavevectors": 12, "frequency_cm-1": 130, "speed_km_per_s": 5.8, "lifetime_ps": 1.8, "percent_of_heat": 1.3}], "heat_capacity_weighted_anharmonic_linewidth_percent_of_frequency": 3.7, "cubic_forces_at_classical_thermal_displacements_percent_of_harmonic": 19, "four_phonon_percent_of_heat_carrying_phonons_scattering": 13, "tunnelling_percent_of_conductivity": 15}, "ground_state": {"method": "r²SCAN", "program": "dft", "energy_above_hull_meV_per_atom": 0, "magnetic_order": "none"}, "notes_on_the_results": {"notes": ["The conductivity would be 15% higher without four-phonon scattering, and 1% lower in the relaxation-time approximation.", "Our own correction for the longest sound waves, which phono3py's mesh samples poorly, gives 7% of the conductivity.", "The grains' walls are taken to scatter every phonon. The conductivity in grains includes 0.80 W/(m K) of tunnelling, which was calculated again with the walls' scattering added to the modes' widths. The values by axis within one grain include tunnelling.", "Tunnelling isn't calculated again for the mean values without four-phonon scattering and with one isotope of each element, but is held at 0.80 W/(m K).", "By the fitted force constants, the lowest optical mode at Γ is 99 cm⁻¹, moving the atoms mostly perpendicular to c, with 73% of its kinetic energy on Sr and 25% on O (14% on O1 and 12% on O2); and the lowest mode of the waves that double the cell, at A, is 63 cm⁻¹, moving the atoms mostly perpendicular to c, with 54% of its kinetic energy on Sr, 34% on O (27% on O2) and 12% on Be. A mode can be low because its atoms are heavy, so these shares needn't show which atom is held most loosely.", "A separate calculation of its harmonic spectrum, by frozen waves, found no imaginary mode at its own wavevectors."]}, "run_times": {"this_property": ["Drawing of randomly displaced supercells: 2 s on 4 vCPUs (Intel Xeon).", "r²SCAN single point, 60 runs: from 5 s to 11 s (both of those: 80 atoms, 6 k-points) on 16 vCPUs (AMD EPYC), summing to 7.6 min.", "r²SCAN single point, 28 runs: from 11 s (48 atoms, 6 k-points) to 19 s (64 atoms, 6 k-points) on 4 vCPUs (AMD EPYC), summing to 6.5 min.", "r²SCAN DFPT permittivity and Born charges with their ground state (16 atoms, 75 k-points, further k-points of its own for the field's response): 9 s on 4 vCPUs (AMD EPYC 9R45).", "phono3py and FourPhonon, phonon Boltzmann transport with three-phonon scattering and randomly sampled four-phonon processes, after a fit of force constants to given forces (16 atoms, 405 three-phonon q-points): 2.5 min on 16 vCPUs (AMD EPYC).", "Together these used 3.1 vCPU-hours."]}}